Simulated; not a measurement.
{"formula": "Ca(HF)(AsF6)2", "space_group": "P2_1/c", "property": "spin–orbit splittings at the band edges", "method": {"name": "r²SCAN with spin–orbit coupling", "program": "dft", "known_error": "In our tests on 11 semiconductors with no atom heavier than tellurium, r²SCAN's split-off energies were typically 5% under the measured ones (in Carrier and Wei, arXiv:cond-mat/0403409), while its gaps are usually too narrow, and its spin splittings have had only one test against measurement (Sakano et al., arXiv:1205.3005)."}, "notes": ["The bands, and so the gap, were made self-consistent with spin–orbit coupling, with no atom moved.", "The crystal has an inversion, which with time reversal keeps every level twofold, so no band's spins are split.", "Coordinates of k are in the reciprocal axes of the conventional cell.", "The remaining notes are on the crystal's structure and ground state.", "The gap of a halide in r²SCAN is typically 25 to 35% too narrow, by our tests."], "caution": "The crystal's structure or ground state is in some doubt; see the notes after the results.", "structure": {"cell": {"a": 9.602, "b": 9.384, "c": 10.519, "beta": 102.79}, "sites": [["Ca", "4e", 0.2453, 0.1635, -0.0125], ["As", "4e", 0.0059, 0.6696, 0.3227], ["As", "4e", 0.4983, 0.6317, 0.7028], ["H", "4e", 0.3171, 0.0342, 0.4083], ["F", "4e", 0.0398, 0.2549, 0.042], ["F", "4e", 0.0387, 0.5803, 0.1924], ["F", "4e", 0.1058, 0.2084, 0.7808], ["F", "4e", 0.1084, 0.546, 0.4304], ["F", "4e", 0.1477, 0.0666, 0.1774], ["F", "4e", 0.1476, 0.7192, 0.8367], ["F", "4e", 0.2616, 0.082, 0.4577], ["F", "4e", 0.3565, 0.7612, 0.202], ["F", "4e", 0.3528, 0.0304, 0.8063], ["F", "4e", 0.3939, 0.5192, 0.5855], ["F", "4e", 0.3898, 0.2569, 0.1839], ["F", "4e", 0.463, 0.5269, 0.8273], ["F", "4e", 0.4597, 0.2323, 0.9256]], "relaxed_in": "r²SCAN", "starting_structure": "a measured one from the Crystallography Open Database"}, "values": {"r²SCAN_gap_without_the_coupling_eV": 6.44, "r²SCAN_gap_with_the_coupling_eV": 6.44, "valence_top_at": "near k = (0, 0, 0.33)", "conduction_bottom_at": "Γ", "valence_spin_splitting_meV": 0, "valence_spin_splitting_coefficient_α_eV_Å": 0, "conduction_spin_splitting_meV": 0, "conduction_spin_splitting_coefficient_α_eV_Å": 0}, "ground_state": {"method": "r²SCAN", "program": "dft", "energy_above_hull_meV_per_atom": 1, "magnetic_order": "none"}, "notes_on_the_results": {"notes": ["Without the coupling, neither edge is a threefold level that lies clear of the other bands, so no split-off energy is given.", "The remaining notes are on the crystal's structure and ground state.", "The crystal's relaxation moved far from the starting structure."]}, "run_times": {"this_property": ["r²SCAN+SOC single point with band energies (68 atoms, 12 k-points, with a search for the band edges over many further k-points): 2.2 min on 16 vCPUs (Intel Xeon)."]}}